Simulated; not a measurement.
{"material": "amorphous In₁₃S₆₆Te₂₁", "family": "selector and phase-change alloys", "design": {"base": "S", "second": "Te", "second_percent": 21, "third": "In", "third_percent": 13, "fourth": null, "fourth_percent": 0}, "nominal_atomic_percent": {"In": 13.0, "S": 66.0, "Te": 21.0}, "method": "A learned potential (a NEP) made 4 melts of about 100 atoms at 1400 K. The DFT code then cooled them on r²SCAN+rVV10's own forces, from 1200 to 300 K at 14 K/ps under 0.3 GPa, at Γ, with large-core PAW datasets, a cutoff of 300 eV, a smearing of 0.15 eV, steps of 7 fs and a loose convergence of the electrons. It then relaxed the atoms and the volume at 0 K, with its usual datasets. The load was chosen to bring six trial glasses near their measured densities when a learned potential cooled them. So fast a quench leaves more disorder than a real glass has, and the composition may really crystallise or unmix. The DFT code calculated the cells in r²SCAN+rVV10 at Γ, without spin. A cell counts as relaxed if no force is over 0.15 eV/Å. A learned potential proposes how the ions follow a strain or a field, and directions in which it slides are pinned. That can leave one cell's modulus a fifth too high. The moduli are Voigt's averages, an upper bound. Neighbours are counted within 0.4 Å of the sum of their covalent radii but not across four-membered rings, and their means are over the atoms. The mean bond length averages each kind of bond's median. The formation energy is from the elements' crystals, in the same build and at the same cutoff but on their own k-meshes, with no correction. The electrons' responses are plain r²SCAN's. ε∞ and the Born charges are by perturbation theory, on a shifted 2×2×2 mesh. The spectrum is the DFT code's, of independent electrons on a 2×2×2 mesh, with the empty bands raised by HSE06's shift. Tauc's line is fitted where α is 100,000 to 400,000 per cm. The index is at 1550 nm, from that spectrum alone. The index leaves out the defects' absorption, below the Tauc gap or under 0.25 eV in r²SCAN. From that cut up to the foot of the range of Tauc's fit, or to 0.2 eV above the cut if that is higher, ε₂ is capped by a curve of Tauc's form, (1 − cut/E)², which is scaled to meet the spectrum there, so that ε₂ falls to zero with no step. That shape is a choice. The index's standard error holds the cut and the cap still. A nearly gapless cell's index can be a fifth from the others'. In plain r²SCAN the mean gap of the cells is 0.78 eV at Γ, but 0.73 eV on the spectrum's mesh, so a gap at Γ can overstate a cell's band gap.", "check_against_measurements": "None of these values has been checked against measurements.", "density_g_per_cm3": {"mean": 3.712, "standard_error": 0.021, "cells": 4}, "youngs_modulus_gpa": null, "refractive_index": {"mean": 2.695, "standard_error": 0.035, "cells": 4}, "static_dielectric_constant": {"mean": 14.137, "standard_error": 1.702, "cells": 4}, "tauc_gap_ev": {"mean": 1.247, "standard_error": 0.072, "cells": 4}, "mean_coordination": {"mean": 2.55, "standard_error": 0.05, "cells": 4}, "mean_bond_length_angstrom": {"mean": 2.424, "standard_error": 0.008, "cells": 4}, "formation_energy_ev_per_atom": {"mean": -0.118, "standard_error": 0.011, "cells": 4}, "reuss_lower_bound_on_youngs_modulus_gpa": null, "neighbours": {"In": {"S": {"number": 4.212, "median_distance_angstrom": 2.529}, "Te": {"number": 0.231, "median_distance_angstrom": 2.909}}, "S": {"In": {"number": 0.83, "median_distance_angstrom": 2.529}, "S": {"number": 0.856, "median_distance_angstrom": 2.054}, "Te": {"number": 0.53, "median_distance_angstrom": 2.443}}, "Te": {"In": {"number": 0.143, "median_distance_angstrom": 2.909}, "S": {"number": 1.667, "median_distance_angstrom": 2.443}, "Te": {"number": 0.619, "median_distance_angstrom": 2.819}}}, "spectrum": {"note": "Near and below the gap it includes the defect states that so fast a quench leaves. There one cell's transition can dominate, and so coarse a mesh can exaggerate it. Points that those lowest transitions dominate are left out.", "photon_energy_ev": [0.2, 1.2, 1.7, 2.2, 2.7, 3.2, 3.7, 4.2], "epsilon_2": [0.0, 0.579, 1.365, 3.596, 5.452, 6.618, 7.245, 7.111]}, "each_cells_hse06_gap_between_levels_at_gamma_ev": [0.733, 1.101, 1.015, 1.755], "hse06_shift_of_the_spectrum_ev": 0.481, "each_cells_refractive_index": [2.788, 2.689, 2.625, 2.674], "notes_on_the_results": {"why_null": "Values of youngs_modulus_gpa and reuss_lower_bound_on_youngs_modulus_gpa that aren't known to be sound are left out.", "remarks": ["HSE06's highest filled and lowest empty levels at Γ may be a defect's.", "HSE06's shift is how much further apart it puts the six levels on each side of the gap, on average, than r²SCAN does.", "Tauc's line is fitted to the cells' mean r²SCAN spectrum of independent electrons, raised by HSE06's shift, where α is 100,000 to 400,000 cm⁻¹.", "The cells that have a spectrum have a mean density of 3.712 g/cm³.", "The index depends on the place and the shape of its cut. With a linear ramp from 0.2 eV below the cut to 0.2 eV above it, in place of the cap, it would be 2.726."]}, "run_times": ["melt and quench on a learned NEP in LAMMPS, and an anneal on PET-MAD-S 1.6, of which only 4 hot melts are used here, 6 runs (98 to 102 atoms): 1,458 to 1,749 s each on 4 vCPUs (AMD EPYC).", "r²SCAN+rVV10 dynamics in the DFT code, for one of a quench's four stages, 16 runs (98 to 102 atoms): 299 to 393 s each on one H100.", "r²SCAN+rVV10 relaxation, 4 runs (98 to 102 atoms): 118 to 247 s each on 8 vCPUs (AMD EPYC, Intel Xeon).", "r²SCAN optical spectrum and HSE06 levels in the DFT code, 4 runs (98 to 102 atoms): 72 to 222 s each on 16 vCPUs (AMD EPYC, Intel Xeon).", "r²SCAN+rVV10 elastic constants in the DFT code, with the ions' moves proposed by the learned potential PET-MAD-S 1.6, 4 runs (98 to 102 atoms): 264 to 325 s each on 16 vCPUs (AMD EPYC, Intel Xeon).", "r²SCAN response to a field in the DFT code, 4 runs (98 to 102 atoms): 17 to 20 s each on one H100.", "r²SCAN+rVV10 force constants in the DFT code, along moves proposed by the learned potential PET-MAD-S 1.6, 4 runs (98 to 102 atoms): 143 to 293 s each on 16 vCPUs (Intel Xeon)."]}